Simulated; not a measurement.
{"formula": "AcCdPO", "space_group": "P4/nmm", "property": "Bader charges", "method": {"name": "r²SCAN, with Bader's analysis of the density", "program": "our DFT code", "known_error": "In our tests on over 100 crystals, our DFT code's and VASP's mean charges of an element differed by 0.01 e in the median, and by about 0.3 e at most, in perchlorates, where our DFT code's match a calculation with all the electrons."}, "notes": ["A Bader charge is not an oxidation state: in a salt it's usually smaller, and in an alloy it also counts how the atoms share the space.", "Our own script averages the atoms' charges, and gives any maximum of the density on a bond between two like atoms of a non-metal or metalloid to those atoms.", "The values leave out spin–orbit coupling.", "The remaining notes are on the crystal's structure and ground state.", "The gap in r²SCAN is typically 20 to 30% too narrow, by our tests."], "values": {"mean_charges_e": {"Ac": 2.17, "Cd": 0.5, "P": -1.22, "O": -1.44}, "mean_basin_volumes_Å3": {"Ac": 23.4, "Cd": 19.1, "P": 28.3, "O": 14.5}}, "structure": {"origin_choice": 2, "cell": {"a": 4.264, "c": 9.367}, "sites": [["Ac", "2c", 0.25, 0.25, 0.3653], ["Cd", "2a", 0.75, 0.25, 0], ["P", "2c", 0.25, 0.25, 0.8241], ["O", "2b", 0.75, 0.25, 0.5]], "relaxed_in": "r²SCAN", "starting_structure": "a calculated one from the Alexandria database"}, "ground_state": {"method": "r²SCAN", "program": "our DFT code", "energy_above_hull_meV_per_atom": 0, "magnetic_order": "none"}, "run_times": {"this_property": ["Our DFT code, r²SCAN single point with Bader charges (8 atoms, 216 k-points): 8 s on 4 vCPUs (AMD EPYC)."]}}